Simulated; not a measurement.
{"formula": "Ba4Bi2P", "space_group": "C2/m", "property": "band gap and magnetic moments under pressure", "method": {"name": "r²SCAN+rVV10, from cells of slightly less and more volume with the shape and atoms relaxed, at 0 K", "program": "dft", "known_error": "In our tests of r²SCAN on nine mostly stiff crystals without moments, the gap's dE/d ln V was on average 1.0 eV from the measured one and its dE/dP 7 meV per GPa, though a soft crystal's error per GPa can be many times that, and those tests say nothing of a magnet's slopes."}, "notes": ["Spin–orbit coupling is left out. With Bi it can narrow the gap or close it, and change its slope.", "The remaining notes are on the crystal's structure and ground state.", "Without spin–orbit coupling, the gap in r²SCAN+rVV10 of a compound of Pb, Bi or Po can be far wider than the real one, as it is in PbTe and Bi₂Te₃.", "r²SCAN+rVV10 can choose the wrong magnetic order, or give one to a crystal that really has none."], "structure": {"cell": {"a": 12.986, "b": 5.041, "c": 9.611, "beta": 116.98}, "sites": [["Ba", "4i", 0.0763, 0, 0.3646], ["Ba", "4i", 0.3288, 0, 0.9338], ["Bi", "4i", 0.3544, 0, 0.3337], ["P", "2a", 0, 0, 0]], "relaxed_in": "r²SCAN+rVV10", "starting_structure": "a calculated one from the Alexandria database"}, "values": {"gap_slope_with_pressure_meV_per_GPa": -60.2, "gap_slope_with_log_volume_eV": 1.49, "least_direct_gap_slope_with_log_volume_eV": 1.28, "log_moment_slope_with_log_volume": 1.6, "hydrostatic_bulk_modulus_GPa": 24.7}, "ground_state": {"method": "r²SCAN+rVV10", "program": "dft", "energy_above_hull_meV_per_atom": 77, "band_gap_eV": 0.15, "magnetic_order": "antiferromagnetic"}, "notes_on_the_results": {"notes": ["With 1% less and more volume (steps of 0.01 in ln V), and the shape and atoms relaxed, in the same magnetic order, the pressure changes by +0.25 and −0.24 GPa, which is a bulk modulus of 24.7 GPa. Each 1% of volume changes a by 0.76%, b by 0.13% and c by 0.27%, and the angles too.", "The r²SCAN+rVV10 gap changes by −15 meV when squeezed and by +15 meV when stretched, so dE/d ln V is 1.49 eV and dE/dP is −60.2 meV per GPa.", "The least direct gap changes by −12 meV when squeezed and by +13 meV when stretched, so its dE/d ln V is 1.28 eV and its dE/dP is −52.0 meV per GPa.", "The integral of the spin density's size, which is 0.12 μB per atom, changes by −1.64% when squeezed and by +1.57% when stretched, so d ln m/d ln V is 1.60."]}, "run_times": {"this_property": ["r²SCAN+rVV10 relaxation in a fixed cell, 7 runs (14 atoms, 80 k-points, spin-polarised): from 14 s (1 step) to 75 s (4 steps) on 16 vCPUs, summing to 4.0 min.", "r²SCAN+rVV10 single point with band energies, 3 runs (14 atoms, 80 k-points, bands at 101 k-points, spin-polarised): 27 to 30 s each on 16 vCPUs (AMD EPYC), summing to 84 s.", "Together these used 87 vCPU-minutes."]}}